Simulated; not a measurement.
{"material": "amorphous SiO₂/largely crystalline HfO₂ with an oxide layer of 75% Ti and 25% Ge", "family": "dipole layers between amorphous silica and largely crystalline hafnia", "design": {"dopant": "Ti", "codopant": "Ge", "share": 25}, "added_cations_1e14_per_cm2": {"Ge": 1.81, "Ti": 5.44}, "method": "Learned potentials made this structure. NEP89 quenched the two films, and PET-MAD relaxed them, and then, with every mass set to 25 u, melted the middle of the stack at 5000 K, held it at 3200 K for 4.5 ps, cooled it to 1400 K in 9 ps and then to 100 K, and relaxed it. r²SCAN at 500 eV (PAW, Γ point, dipole correction) then relaxed it for up to 12 steps, towards 0.12 eV/Å. Atoms tagged 0 stayed where the potentials put them, and those tagged 2 moved as one body. The undoped stacks' and crystalline oxides' values were calculated beforehand in the DFT code, with the same PAW files. A threshold shift is the vacuum step of a blank, which is the same stack with a layer of HfO₂, less this stack's.", "check_against_measurements": "This method missed its check: for six elements, differences between mean shifts were 0.32 V off, where 0.25 was allowed and predicting no change gives 0.44. That supports a large change's direction, and not its size. The other quantities are unchecked. No measured shift was compared for Ge. Measured with Ti alone, in other stacks: about +0.25 V for 1 nm of its oxide (Maeng et al., Applied Physics Letters 96, 082905, 2010).", "limits": "There is no silicon channel, gate metal or fixed charge, and the layer was put at the interface by hand. The potentials have no explicit long-range electrostatics. PET-MAD's energies favour large dipoles more than r²SCAN's do, so it probably exaggerates differences between layers. The slab's free faces can set its gap. The melt's height is fixed by an assumed volume for each oxide, which the added thickness mostly repeats.", "note": "This is one small glass. Its step scatters from glass to glass by 0.6 to 1.2 V, depending on the layer, so only the mean of many is a prediction. A state's shares are as the DFT code divides it among the atoms, and another division would give other shares.", "zero_of_the_shifts": "The blank only adds HfO₂ to HfO₂, which should shift nothing, yet its vacuum step lies 0.26 ± 0.05 V from that of the stack with no layer, for an unknown cause. So the zero of these shifts is unsure by about that much, and those from the blank were mostly more negative than the measured ones. This layer's mean shift is negative from the blank and positive from the stack with no layer, so the calculation doesn't show which way it moves a threshold.", "threshold_shift_of_all_cells_V": {"mean": -0.078, "standard_error": 0.054, "cells": 124, "mean_from_the_stack_with_no_layer": 0.187}, "r2SCAN": {"vacuum_step_hafnia_less_silica_eV": -1.672, "slab_gap_eV": 2.839, "highest_filled_state_shares": {"Si": 0.0, "O": 0.96, "Hf": 0.04, "Ti": 0.0, "Ge": 0.0}, "lowest_empty_state_shares": {"Si": 0.01, "O": 0.21, "Hf": 0.01, "Ti": 0.77, "Ge": 0.0}, "threshold_shift_V": -0.35, "largest_force_left_eV_per_angstrom": 0.115, "dopants": {"Ge": {"effective_coordination_number": 3.97, "oxygen_bond_angstrom": 1.751, "share_of_its_oxygens_on_Si": 0.38, "share_of_its_oxygens_on_Hf": 0.5}, "Ti": {"effective_coordination_number": 4.33, "oxygen_bond_angstrom": 1.85, "share_of_its_oxygens_on_Si": 0.64, "share_of_its_oxygens_on_Hf": 0.23}}, "Si_O_Si_bridges": 36, "oxygens_on_one_Si": 24, "O_O_bonds": 0}, "structure_from_the_learned_potentials": {"cell_angstrom": [10.5, 10.5, 29.0], "elements": "Si O Si O Si O Si Si O O O Si O Si O O O Si O O O O Si O Si O O O O Si O O O O O O Si Si Si Si Si O O O O O Si O O O O O O O O O Si O O O Si Si O O O Si O Si O O Si Si O O Hf Hf O O Hf O Hf O O O O Hf Hf O Hf O Hf O O Hf O O O O O Hf O Hf O O O O Hf O O O O Hf O O Hf O O Hf Hf O O Hf O Hf Hf O Hf O O O Hf O O O Hf O O O O O O Hf Hf O O Ti O O Ge O O Ge Ti O O O Ti Ti O O O O O O Ti Ti O O", "tags": "010100001111110111111101100110010010111010000111100000100001010011010010121221122121122112221112211121211111221211112211122212121221221222121222111111111111111111111111", "positions_angstrom": [[3.743, 9.258, 7.254], [8.902, 1.713, 10.584], [0.996, 9.025, 6.413], [2.879, 1.798, 10.436], [5.669, 6.847, 7.42], [3.729, 0.395, 7.468], [1.188, 6.043, 6.094], [9.689, 3.949, 5.862], [0.136, 4.583, 16.194], [4.095, 2.308, 14.233], [7.798, 7.604, 10.814], [8.726, 0.86, 9.227], [1.184, 7.462, 10.073], [7.616, 6.445, 9.689], [6.398, 7.084, 8.846], [7.459, 5.751, 13.467], [6.109, 6.293, 18.39], [6.945, 4.377, 14.184], [0.03, 4.435, 9.905], [9.889, 8.514, 11.912], [0.229, 7.062, 13.863], [5.411, 1.24, 10.722], [3.985, 4.706, 6.215], [2.521, 7.738, 12.468], [2.121, 0.706, 11.372], [5.349, 4.508, 5.289], [6.988, 3.467, 7.123], [9.918, 3.414, 12.301], [0.679, 1.214, 11.837], [10.188, 5.199, 8.528], [9.614, 4.097, 7.489], [1.872, 1.375, 15.214], [8.946, 6.193, 8.812], [3.477, 3.138, 6.453], [8.072, 0.386, 15.466], [4.702, 2.614, 8.535], [9.714, 1.842, 11.983], [5.669, 4.958, 19.274], [4.378, 2.325, 10.103], [4.295, 1.884, 7.15], [10.482, 4.694, 11.508], [2.595, 9.152, 6.105], [4.532, 5.652, 7.465], [8.241, 4.316, 5.157], [0.747, 9.041, 8.024], [7.181, 5.058, 10.379], [3.83, 8.74, 15.402], [8.928, 9.769, 9.583], [4.604, 3.733, 10.823], [8.18, 1.117, 6.118], [0.695, 7.567, 5.746], [9.844, 1.242, 8.128], [0.072, 10.287, 5.925], [0.232, 5.026, 5.276], [1.862, 9.922, 10.436], [2.716, 5.594, 5.69], [6.854, 4.629, 5.971], [5.634, 1.477, 6.338], [7.288, 1.22, 8.529], [8.948, 1.145, 13.218], [9.772, 1.103, 6.476], [7.9, 0.053, 13.827], [5.046, 8.304, 6.918], [3.22, 8.6, 8.648], [7.658, 9.979, 11.75], [8.663, 8.96, 10.963], [6.85, 6.189, 6.481], [1.733, 8.763, 9.302], [0.929, 5.877, 7.704], [10.278, 2.436, 5.678], [3.176, 0.961, 14.346], [7.044, 1.832, 7.033], [2.358, 5.878, 15.664], [3.067, 3.13, 21.83], [5.451, 1.594, 18.502], [1.818, 6.622, 23.417], [5.921, 4.877, 23.841], [3.461, 3.431, 16.793], [2.948, 6.815, 19.845], [0.672, 4.873, 23.843], [1.819, 3.124, 23.417], [7.358, 0.991, 18.485], [8.316, 3.124, 21.831], [6.838, 4.998, 20.359], [9.59, 1.28, 20.144], [9.73, 8.372, 22.313], [7.068, 3.125, 23.417], [9.066, 6.54, 18.15], [9.797, 3.183, 19.346], [0.674, 8.373, 23.837], [4.481, 8.376, 22.312], [5.595, 10.126, 22.027], [1.051, 3.462, 18.638], [1.864, 4.564, 17.159], [8.642, 6.819, 15.323], [0.673, 1.375, 23.84], [8.315, 6.628, 21.83], [9.927, 1.731, 17.161], [7.094, 8.525, 19.63], [8.031, 2.021, 16.626], [3.114, 4.878, 23.789], [8.493, 10.075, 19.637], [0.344, 6.621, 22.027], [6.587, 3.454, 12.911], [4.285, 8.296, 19.952], [1.742, 8.475, 19.73], [0.209, 7.829, 18.565], [1.902, 0.134, 18.068], [0.346, 3.125, 22.027], [3.065, 10.124, 21.829], [2.259, 8.614, 15.034], [9.731, 4.873, 22.314], [1.665, 6.193, 18.45], [4.22, 5.232, 19.987], [8.929, 5.24, 16.576], [9.538, 9.451, 18.028], [8.365, 1.378, 23.788], [1.817, 10.123, 23.414], [3.137, 10.13, 19.528], [4.226, 1.29, 20.107], [4.74, 10.201, 18.233], [9.731, 1.375, 22.313], [5.923, 1.375, 23.842], [7.067, 6.626, 23.416], [5.694, 8.35, 18.052], [3.115, 8.375, 23.787], [7.955, 6.562, 19.84], [3.115, 1.376, 23.782], [9.536, 8.231, 20.217], [8.362, 4.876, 23.785], [4.481, 4.876, 22.314], [9.562, 4.978, 20.215], [8.366, 8.375, 23.789], [8.315, 10.126, 21.832], [8.902, 8.82, 16.027], [5.594, 3.125, 22.028], [3.066, 6.625, 21.83], [5.924, 8.378, 23.84], [4.748, 7.989, 14.292], [0.342, 10.124, 22.027], [4.121, 8.071, 16.839], [4.483, 1.375, 22.311], [7.069, 10.125, 23.418], [5.594, 6.627, 22.026], [4.961, 8.985, 11.581], [5.883, 10.467, 11.882], [8.017, 3.744, 15.289], [5.581, 3.548, 18.576], [4.712, 3.132, 15.636], [8.436, 3.712, 17.906], [5.597, 4.55, 15.112], [1.331, 7.176, 15.237], [8.851, 7.042, 13.392], [0.229, 7.625, 16.553], [5.007, 6.047, 12.119], [7.09, 8.729, 16.827], [0.85, 0.669, 16.588], [0.942, 7.142, 11.865], [9.564, 5.992, 11.913], [6.316, 0.39, 13.594], [8.302, 8.927, 13.994], [0.009, 10.0, 15.629], [1.409, 5.331, 11.919], [4.018, 10.351, 15.201], [5.931, 4.615, 11.608], [4.304, 7.624, 12.589], [2.976, 0.472, 12.773], [5.868, 2.042, 16.478]]}, "structure_after_r2SCAN": {"cell_angstrom": [10.5, 10.5, 29.0], "elements": "Si O Si O Si O Si Si O O O Si O Si O O O Si O O O O Si O Si O O O O Si O O O O O O Si Si Si Si Si O O O O O Si O O O O O O O O O Si O O O Si Si O O O Si O Si O O Si Si O O Hf Hf O O Hf O Hf O O O O Hf Hf O Hf O Hf O O Hf O O O O O Hf O Hf O O O O Hf O O O O Hf O O Hf O O Hf Hf O O Hf O Hf Hf O Hf O O O Hf O O O Hf O O O O O O Hf Hf O O Ti O O Ge O O Ge Ti O O O Ti Ti O O O O O O Ti Ti O O", "tags": "010100001111110111111101100110010010111010000111100000100001010011010010121221122121122112221112211121211111221211112211122212121221221222121222111111111111111111111111", "positions_angstrom": [[3.743, 9.258, 7.254], [8.895, 1.835, 10.547], [0.996, 9.025, 6.413], [2.85, 1.913, 10.389], [5.669, 6.847, 7.42], [3.729, 0.395, 7.468], [1.188, 6.043, 6.094], [9.689, 3.949, 5.862], [0.162, 5.067, 16.367], [4.114, 2.675, 14.263], [7.86, 7.65, 10.754], [8.731, 0.905, 9.238], [1.162, 7.593, 10.167], [7.627, 6.471, 9.684], [6.398, 7.084, 8.846], [7.491, 6.199, 13.659], [6.112, 6.855, 18.534], [6.923, 4.818, 14.302], [0.044, 4.554, 9.961], [9.81, 8.635, 12.028], [0.308, 7.324, 13.985], [5.409, 1.411, 10.782], [3.985, 4.706, 6.215], [2.554, 7.841, 12.586], [2.122, 0.837, 11.359], [5.349, 4.508, 5.289], [6.988, 3.467, 7.123], [9.952, 3.526, 12.304], [0.65, 1.284, 11.788], [10.188, 5.199, 8.528], [9.614, 4.097, 7.489], [1.908, 1.711, 15.187], [8.946, 6.193, 8.812], [3.477, 3.138, 6.453], [8.055, 0.846, 15.55], [4.702, 2.614, 8.535], [9.714, 1.973, 11.938], [5.704, 5.497, 19.395], [4.358, 2.436, 10.105], [4.295, 1.884, 7.15], [10.491, 4.843, 11.565], [2.595, 9.152, 6.105], [4.532, 5.652, 7.465], [8.241, 4.316, 5.157], [0.747, 9.041, 8.024], [7.185, 5.113, 10.431], [3.891, 9.111, 15.425], [9.03, 9.84, 9.621], [4.536, 3.869, 10.802], [8.18, 1.117, 6.118], [0.695, 7.567, 5.746], [9.844, 1.242, 8.128], [0.072, 10.287, 5.925], [0.232, 5.026, 5.276], [1.926, 10.017, 10.44], [2.716, 5.594, 5.69], [6.854, 4.629, 5.971], [5.634, 1.477, 6.338], [7.288, 1.22, 8.529], [8.912, 1.316, 13.16], [9.772, 1.103, 6.476], [7.888, 0.389, 13.978], [5.046, 8.304, 6.918], [3.22, 8.6, 8.648], [7.55, 10.027, 11.61], [8.644, 9.029, 10.963], [6.85, 6.189, 6.481], [1.743, 8.836, 9.321], [0.929, 5.877, 7.704], [10.278, 2.436, 5.678], [3.218, 1.303, 14.328], [7.044, 1.832, 7.033], [2.419, 6.284, 15.847], [3.079, 3.708, 21.95], [5.457, 2.129, 18.574], [1.83, 7.2, 23.536], [5.933, 5.454, 23.96], [3.43, 3.788, 16.887], [3.002, 7.362, 19.965], [0.683, 5.451, 23.963], [1.83, 3.702, 23.536], [7.37, 1.502, 18.573], [8.328, 3.702, 21.95], [6.888, 5.539, 20.466], [9.583, 1.83, 20.268], [9.742, 8.95, 22.432], [7.08, 3.702, 23.537], [9.053, 7.064, 18.251], [9.768, 3.772, 19.595], [0.686, 8.951, 23.957], [4.492, 8.954, 22.432], [5.607, 10.704, 22.147], [0.995, 3.946, 18.808], [1.883, 4.997, 17.338], [8.742, 7.255, 15.468], [0.685, 1.953, 23.959], [8.327, 7.205, 21.95], [9.98, 2.177, 17.054], [7.117, 9.104, 19.731], [8.072, 2.475, 16.731], [3.126, 5.456, 23.908], [8.544, 10.609, 19.724], [0.356, 7.199, 22.147], [6.644, 3.835, 13.055], [4.312, 8.868, 20.074], [1.777, 8.996, 19.821], [0.245, 8.3, 18.686], [1.92, 0.645, 18.133], [0.358, 3.703, 22.146], [3.077, 10.702, 21.949], [2.315, 8.98, 15.067], [9.743, 5.45, 22.433], [1.708, 6.659, 18.616], [4.264, 5.77, 20.13], [8.941, 5.683, 16.728], [9.594, 9.946, 18.125], [8.377, 1.956, 23.908], [1.829, 10.701, 23.534], [3.14, 10.684, 19.614], [4.248, 1.834, 20.201], [4.728, 10.74, 18.311], [9.743, 1.953, 22.432], [5.935, 1.952, 23.962], [7.079, 7.203, 23.535], [5.71, 8.912, 18.148], [3.127, 8.952, 23.907], [7.956, 7.149, 19.957], [3.127, 1.954, 23.902], [9.564, 8.78, 20.332], [8.374, 5.454, 23.905], [4.492, 5.454, 22.433], [9.596, 5.608, 20.348], [8.378, 8.953, 23.908], [8.327, 10.704, 21.951], [8.949, 9.236, 16.151], [5.606, 3.703, 22.148], [3.078, 7.203, 21.95], [5.936, 8.955, 23.959], [4.792, 8.288, 14.349], [0.354, 10.702, 22.146], [4.187, 8.539, 16.904], [4.495, 1.952, 22.431], [7.081, 10.703, 23.537], [5.606, 7.205, 22.145], [4.866, 9.143, 11.621], [5.874, 10.593, 11.9], [7.989, 4.223, 15.448], [5.606, 4.098, 18.671], [4.663, 3.529, 15.683], [8.495, 4.148, 18.062], [5.531, 4.967, 15.164], [1.386, 7.561, 15.365], [8.936, 7.373, 13.527], [0.326, 8.098, 16.688], [5.091, 6.213, 12.18], [7.128, 9.237, 16.942], [0.885, 1.083, 16.585], [0.964, 7.256, 11.96], [9.623, 6.14, 12.075], [6.335, 0.61, 13.586], [8.328, 9.291, 14.117], [0.018, 10.398, 15.649], [1.437, 5.46, 11.967], [4.085, 10.712, 15.182], [5.875, 4.725, 11.615], [4.335, 7.783, 12.675], [2.985, 0.758, 12.778], [5.862, 2.514, 16.558]]}, "run_times": ["melt and quench of 2 cells with the learned potential PET-MAD, 64 runs (168 atoms): 2,078 to 5,121 s each on 4 vCPUs (AMD EPYC, Intel Xeon).", "r²SCAN relaxation, 128 runs (168 atoms): 101 to 669 s each on 16 vCPUs (AMD EPYC, Intel Xeon).", "HSE06 single point, 4 runs (168 atoms): 376 to 597 s each on 16 vCPUs (AMD EPYC)."]}